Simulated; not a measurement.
{"material": "amorphous Sb₃₅As₂₉S₃₆", "nominal_atomic_percent": {"As": 29.0, "S": 36.0, "Sb": 35.0}, "how_its_cells_were_made": "A learned potential (a NEP) cooled 6 melts of about 100 atoms (starting temperature 1200 K) at 0.7 K/ps, under 0.3 GPa, and another, PET-MAD, annealed them. VASP, in r²SCAN+rVV10 without spin, then relaxed each glass's atoms and volume at 0 K. The melts were cooled under a load, which was chosen to bring six trial glasses near their measured densities. So fast a quench leaves more disorder than a real glass has, and the composition may really crystallise or unmix.", "cell": "Number 4 of 6. One cell's values scatter about the glass's.", "atoms_in_the_cell": {"As": 29, "S": 36, "Sb": 35}, "structure": {"method": "A learned potential's quench, last relaxed in r²SCAN+rVV10 by our DFT code.", "cubic_cell_side_angstrom": 13.938, "positions_angstrom": {"As": [[3.51, 4.27, 5.84], [0.3, 2.69, 4.49], [1.87, 0.85, 5.0], [8.43, 9.57, 9.03], [6.7, 3.78, 11.37], [10.94, 11.58, 0.88], [8.09, 8.71, 6.68], [8.29, 10.6, 3.5], [9.44, 1.58, 13.42], [9.12, 12.55, 2.26], [8.69, 7.4, 10.2], [1.77, 5.1, 13.75], [3.37, 1.92, 6.66], [5.94, 9.85, 6.47], [2.79, 3.57, 10.0], [5.79, 2.74, 9.33], [5.72, 3.35, 3.87], [7.32, 12.75, 0.6], [2.83, 11.89, 9.3], [10.46, 9.46, 13.51], [10.96, 1.56, 1.5], [2.3, 3.97, 3.74], [0.09, 3.67, 6.75], [10.45, 5.54, 11.91], [11.93, 10.35, 2.76], [8.0, 3.1, 2.87], [1.59, 5.55, 6.68], [7.26, 1.31, 0.67], [8.82, 5.56, 8.62]], "S": [[2.8, 8.94, 7.57], [4.01, 3.08, 13.63], [12.39, 12.34, 9.24], [1.36, 12.28, 7.62], [11.53, 1.55, 7.82], [1.39, 11.45, 13.76], [7.25, 13.56, 10.98], [12.09, 3.45, 0.85], [1.9, 13.37, 10.8], [0.61, 9.21, 10.66], [12.62, 1.03, 11.51], [0.99, 1.67, 1.42], [3.67, 9.65, 11.53], [6.36, 6.86, 3.4], [5.25, 9.12, 0.99], [4.37, 13.58, 9.0], [3.5, 12.73, 2.3], [10.45, 6.62, 1.8], [11.12, 10.36, 11.58], [13.67, 6.11, 13.35], [3.05, 6.39, 12.42], [8.28, 2.6, 6.43], [9.45, 12.49, 6.97], [13.22, 5.55, 9.55], [5.63, 13.32, 5.42], [13.4, 9.14, 1.55], [12.0, 6.91, 5.49], [3.09, 8.28, 4.08], [5.0, 6.54, 9.01], [7.42, 6.25, 13.67], [6.31, 9.82, 9.79], [8.27, 9.74, 13.03], [11.02, 3.91, 4.2], [13.7, 9.86, 5.56], [11.61, 8.96, 8.52], [11.03, 0.68, 4.45]], "Sb": [[9.06, 12.98, 12.49], [3.43, 12.84, 13.78], [7.59, 5.05, 4.74], [13.15, 13.85, 0.88], [9.23, 3.62, 10.5], [1.81, 5.95, 9.38], [12.27, 8.27, 10.8], [8.52, 1.0, 4.58], [4.4, 7.69, 6.07], [5.15, 5.22, 1.93], [1.84, 8.59, 12.77], [13.54, 12.45, 3.38], [12.33, 5.26, 2.63], [7.86, 1.17, 8.55], [1.88, 2.72, 12.4], [13.51, 12.63, 11.45], [5.34, 10.71, 13.05], [5.72, 1.48, 12.35], [13.46, 8.02, 7.18], [11.44, 4.71, 6.45], [10.92, 0.29, 9.86], [12.84, 4.39, 11.76], [1.47, 10.56, 2.14], [2.5, 6.4, 2.56], [9.44, 4.86, 0.36], [5.77, 11.14, 4.17], [6.31, 12.74, 7.74], [11.73, 13.43, 6.45], [2.09, 10.62, 5.95], [6.37, 4.87, 7.79], [3.13, 1.31, 2.64], [9.85, 10.43, 5.64], [7.61, 8.31, 1.13], [1.37, 1.93, 8.44], [6.13, 7.63, 10.96]]}}, "density": {"method": "The volume that VASP's r²SCAN+rVV10 gave after the learned potential's quench.", "known_error": "It was about 4% under the measured density in 32 chalcogenide glasses and films.", "g_per_cm3": 4.65}, "thermal_conductivity": {"method": "Calculated by the harmonic theory of Allen and Feldman, in r²SCAN+rVV10 without spin, by our plane-wave PAW DFT code. That relaxed the cell's atoms again at its volume, to 0.003 eV/Å, and found its force constants by perturbation theory, at 300 eV and Γ. They were interpolated to 4×4×4 wavevectors, with the long-ranged forces of the Born charges. A mode's diffusivity sums its couplings to the others by the heat flux, and we gave that sum's delta function a Gaussian's standard deviation of 0.46 meV, which is four spacings of the lower half of the modes. The modes have Bose–Einstein statistics, and the structure is frozen at every temperature. Anharmonicity, the long free paths of sound waves, any electrons' heat and a film's interfaces are left out.", "known_error": "It usually reads low, and it failed its check on changes. For about 35 chalcogenide glasses and films at room temperature, it gave a median of about 0.75 of the measured value, and 0.6 to 1.15 for eight in ten. Most bulk selenides read about 0.7, as did Ge₂Sb₂Te₅, the best-measured film, while one laboratory's films and two Te-rich glasses mostly read high. It followed the changes among bulk Ge–Ga–Se glasses, but among like tellurides it did worse than assuming none. Other temperatures are unchecked, and many such glasses soften or crystallise below 600 K.", "at_300_k_w_per_m_k": 0.183, "along_x_y_and_z_at_300_k_w_per_m_k": [0.186, 0.158, 0.205], "by_temperature_w_per_m_k": {"100 K": 0.156, "150 K": 0.17, "200 K": 0.177, "250 K": 0.181, "300 K": 0.183, "400 K": 0.185, "500 K": 0.186, "600 K": 0.187}}, "dielectric_response": {"method": "Perturbation theory in r²SCAN+rVV10 by our DFT code, on one shifted k-point, with the ions' part from the harmonic modes at Γ. One soft mode can dominate that part in a cell.", "known_error": "These weren't checked against measurements, and defect levels in a quenched cell's gap can inflate them. In 99 chalcogenide cells the electronic constant was a median 6% above that of a method in VASP, and the static one 9%. In this cell, the program warned that the k-points may be too few for this response.", "electronic_dielectric_constant": 13.2, "static_dielectric_constant": 21.1, "mean_born_charges_e": {"As": -0.12, "S": -2.29, "Sb": 2.46}}, "run_times": ["r²SCAN+rVV10 relaxation, perturbation theory with a field and Allen–Feldman sums in our DFT code (100 atoms): 756 s on 16 vCPUs (AMD EPYC)."]}